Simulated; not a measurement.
{"formula": "Cs3Tl3GeBr8", "space_group": "R-3m", "property": "relaxed structure and formation energy", "method": {"name": "r²SCAN+rVV10", "program": "our DFT code"}, "notes": ["A learned potential took the relaxation's first steps, and DFT finished it. No distortion of lower symmetry was looked for, except any that an order of spins or orbitals brings, so the crystal may be unstable against one.", "The values with spin–orbit coupling rest on a further run, with no atom moved. All the others leave it out. In our tests on six compounds, our DFT code and VASP differed by 0.01 eV per atom on average in the coupling's effect on the formation energy.", "The hull is built from a list of measured and predicted phases of these elements, in the same method. Most of those were relaxed by a learned potential and then loosely by DFT, which in a few left the potential's cell as it was.", "Without spin–orbit coupling, which lowers free atoms of Tl, Pb, Bi and Po, the cohesive energy is too high.", "A label such as Br1 counts that element's sites, in the structure's order.", "The formation energy is relative to bcc Cs, hcp Tl, diamond Ge and solid Br₂.", "Our list of phases has no other structure of this formula, so none was compared.", "Without spin–orbit coupling, the gap in r²SCAN+rVV10 of a halide of Tl or Pb is typically about 10% too narrow.", "With spin–orbit coupling a gap in r²SCAN+rVV10 is usually too narrow, so it needn't be nearer the real one than the gap without."], "structure": {"cell": {"a": 9.935, "c": 22.115}, "sites": [["Cs", "9d", 0.5, 0, 0.5], ["Tl", "9e", 0.5, 0, 0], ["Ge", "3b", 0, 0, 0.5], ["Br", "6c", 0, 0, 0.2588], ["Br", "18h", 0.1353, 0.8647, 0.5744]], "relaxed_in": "r²SCAN+rVV10", "before_relaxation": {"source": "a calculated one from the Alexandria database", "space_group": "R-3m", "cell": {"a": 10.034, "c": 23.155}, "sites": [["Cs", "9d", 0.5, 0, 0.5], ["Tl", "9e", 0.5, 0, 0], ["Ge", "3b", 0, 0, 0.5], ["Br", "6c", 0, 0, 0.258], ["Br", "18h", 0.1346, 0.8654, 0.5733]]}}, "values": {"formation_energy_eV_per_atom": -1.266, "energy_above_hull_meV_per_atom": 78, "cohesive_energy_eV_per_atom": 2.95, "band_gap_eV": 3.2, "gap_is_direct": false, "least_direct_gap_eV": 3.24, "density_g_per_cm3": 4.54, "volume_Å3_per_atom": 42.01, "magnetic_order": "none", "formation_energy_with_spin_orbit_eV_per_atom": -1.229, "band_gap_with_spin_orbit_eV": 3.06, "least_direct_gap_with_spin_orbit_eV": 3.09, "dimensions_of_bonding": 3, "is_polar": false, "nearest_neighbours_Å": {"Ge–Br": 2.85, "Tl–Br": 3.31, "Cs–Br": 3.52}, "neighbours": {"Cs": "6 Br (2 at 3.52 and 4 at 3.57 Å) [CsBr₆ octahedron, angles 69 to 111°]", "Tl": "6 Br (2 at 3.31 and 4 at 3.34 Å) [TlBr₆ octahedron, angles 74 to 106°]", "Ge": "6 Br at 2.85 Å [GeBr₆ octahedron]", "Br1": "3 Tl at 3.31 Å and 3 Cs at 3.52 Å", "Br2": "1 Ge at 2.85 Å, 2 Tl at 3.34 Å and 2 Cs at 3.57 Å"}, "lowest_mixture_of_other_formulas": [{"formula": "TlBr", "space_group": "Pm-3m", "share_of_atoms": 0.4, "formation_energy_eV_per_atom": -0.954, "structure_is_from": "the Materials Project"}, {"formula": "CsGeBr3", "space_group": "R3m", "share_of_atoms": 0.333, "formation_energy_eV_per_atom": -1.239, "structure_is_from": "the Materials Project"}, {"formula": "CsBr", "space_group": "Pm-3m", "share_of_atoms": 0.267, "formation_energy_eV_per_atom": -2.06, "structure_is_from": "the Materials Project"}], "energy_above_that_mixture_meV_per_atom": 78}, "notes_on_the_results": {"notes": ["Through its 6 Br, Tl shares edges with 4 Tl and 2 Ge. Through its 6 Br, Ge shares edges with 6 Tl. That count leaves out Cs.", "No moments survive from a start with parallel spins.", "The band gap is indirect, from the zone-boundary point k = (0, 0.5, 1) to the zone-boundary point k = (0.5, 0, 0.5). The least direct gap lies at the zone-boundary point k = (0.5, 0, 0.5). Here k is in the reciprocal axes of the conventional cell."], "on_the_method": {"known_error": "On compounds with a large volume per atom in our tests, it missed measured formation enthalpies by 0.06 eV per atom and volumes by 1.7% on average. Its competing phases and elements may have used any of our builds. Put on one zero, their energies agreed within 0.13 meV per atom in nine of ten, but about one magnetic run in fifty ended in another state."}}, "run_times": {"relaxation_and_ground_state": ["The learned potential PET-MAD, first guess at the structure, which DFT may not use (15 atoms): 9 s on 4 vCPUs (AMD EPYC).", "Our DFT code, r²SCAN+rVV10 single point, 2 runs (15 atoms, 16 k-points): 7 s and 11 s (spin-polarised) on 4 vCPUs (Intel Xeon).", "Our DFT code, r²SCAN+rVV10 relaxation, 2 runs (15 atoms): 11 s (4×4×4 k-mesh, 2 steps) and 37 s (16 k-points, 6 steps) on 16 vCPUs (Intel Xeon).", "Our DFT code, r²SCAN+rVV10 single point with band energies, 2 runs (15 atoms, 16 k-points): 9 s (bands at 28 k-points) and 15 s (bands at 42 k-points) on 16 vCPUs (Intel Xeon).", "Our DFT code, r²SCAN+rVV10+SOC single point with band energies, 2 runs (15 atoms, 16 k-points): 12 s (with a search for the band edges over many further k-points) and 17 s (bands at 9 k-points) on 16 vCPUs (Intel Xeon).", "Together these used 29 vCPU-minutes."]}}